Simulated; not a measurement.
{"formula": "Sc2RhZn", "space_group": "Pmma", "property": "electric field gradients and quadrupole couplings", "method": {"name": "r²SCAN", "program": "dft", "known_error": "In our tests on 74 crystals, 83 quadrupole couplings of various elements lay typically 10% from the measured ones, and within 25% four times in five, though small ones can be far off."}, "notes": ["The gradients are for atoms at rest. Vzz is the tensor's principal value of largest size. A coupling is the size of eQVzz/h, for the isotope's tabulated quadrupole moment Q (Stone, IAEA, INDC(NDS)-0833, 2021). A site's number counts its element's sites in the structure's order."], "caution": "Some of these results are doubtful; see the notes after them.", "values": {"sites": {"Sc1": {"Vzz_1e21_V_per_m2": 1.1, "asymmetry": 0.38, "Vzz_axis": "along c", "isotope": "45Sc", "quadrupole_coupling_size_MHz": 5.88, "highest_NQR_line_MHz": 1.24}, "Sc2": {"Vzz_1e21_V_per_m2": 0.9, "asymmetry": 0.42, "Vzz_axis": "along a", "isotope": "45Sc", "quadrupole_coupling_size_MHz": 4.79, "highest_NQR_line_MHz": 1.01}, "Rh": {"Vzz_1e21_V_per_m2": -1.98, "asymmetry": 0.16}, "Zn": {"Vzz_1e21_V_per_m2": -0.78, "asymmetry": 0.07, "isotope": "67Zn", "quadrupole_coupling_size_MHz": 2.31, "highest_NQR_line_MHz": 0.693}}}, "structure": {"cell": {"a": 4.626, "b": 3.289, "c": 9.183}, "sites": [["Sc", "2e", 0.25, 0, 0.1175], ["Sc", "2e", 0.25, 0, 0.6334], ["Rh", "2f", 0.25, 0.5, 0.8732], ["Zn", "2f", 0.25, 0.5, 0.374]], "relaxed_in": "r²SCAN", "starting_structure": "a guess, made by putting other elements into another crystal's structure, and relaxing or resizing it with learned potentials"}, "ground_state": {"method": "r²SCAN", "program": "dft", "energy_above_hull_meV_per_atom": 10, "magnetic_order": "none"}, "notes_on_the_results": {"notes": ["At Rh and Zn, a coarser mesh of k-points may change the gradient by up to a quarter, or by 0.04 × 10²¹ V/m² where it is small.", "The remaining notes are on the crystal's structure and ground state.", "Learned potentials relaxed some other structures of this formula and put them higher, and DFT didn't calculate them, so one may still be lower."]}, "run_times": {"this_property": ["r²SCAN single point with electric field gradients, 2 runs (8 atoms): 14 s (1,300 k-points) and 22 s (2,808 k-points) on 16 vCPUs (AMD EPYC)."]}}